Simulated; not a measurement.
{"formula": "YCuS2", "space_group": "Pnma", "property": "point defect", "of": {"defect": "interstitial S"}, "method": {"name": "r²SCAN supercell at one k-point, searched from several starting structures in PBEsol, corrected for its size, and set against HSE06's band edges", "program": "VASP 6.6.1, with our DFT code for the band edges and the permittivity, and pydefect 0.10.1 for the correction", "known_error": "This sort of defect wasn't checked systematically, but donors' levels deeper than 0.1 eV were 0.4 eV from measured ones on average, and anion vacancies' 0.6 eV; formation energies were 0.5 eV off for Schottky and Frenkel pairs, nearly all in halides, and a like calculation of neutral oxygen vacancies was 0.8 eV off."}, "notes": ["Charges from 0 to −2 were calculated, in a supercell of 64 atoms whose images lie 10.1 Å apart. There, at one mean-value k-point, away from Γ, VASP relaxed nine defect structures with PBEsol, and then, with r²SCAN, the best at each charge that the defect held. A relaxation stops, often at its first step in the second functional, once it is predicted to gain under 4 meV more in the first or 8 meV in the second, and that gain is counted. One that runs out of steps may have up to 50 meV left. The size correction (after Kumagai and Oba) uses a static permittivity of 13.3 to 16.0 by axis.", "Only its likeliest places were calculated, so a lower one may have been missed. Only the nearest neighbours are listed, so longer bonds may be left out. HSE06 often makes so wide a gap too narrow, by a few tenths of an eV or, in the widest, by over 2 eV, so levels may lie further from one edge or both than is given, and one just inside the true gap may be missed. The edges' error also passes into the formation energies of charged states, and of those with a shallow or localised carrier.", "The remaining notes are on the crystal's structure and ground state.", "r²SCAN puts Cu's and Ag's filled d levels too high, so such a compound's gap is typically 0.6 to 1.1 eV too narrow, and can close."], "caution": "Some of these results are doubtful; see the notes after them.", "values": {"host_band_gap_eV": 2.67, "stable_charges": [0, -2], "further_charges_may_be_stable": true, "transition_levels": [{"charges": "0/-2", "above_valence_band_eV": 1.76, "below_conduction_band_eV": 0.91}], "formation_energy_with_fermi_level_at_valence_band_top_eV": {"0": 1.32, "-2": 4.84}, "formation_energy_with_fermi_level_in_mid_gap_eV": 1.32, "growth_for_these_energies": {"favours_the_defect": "most", "chemical_potentials_from_elements_at_0_K_eV": {"S": -0.35}, "in_equilibrium_with": ["solid Y₂S₃ (structure by analogy)", "solid CuS from the Materials Project"]}, "opposite_growth": {"chemical_potentials_from_elements_at_0_K_eV": {"S": -0.79}, "in_equilibrium_with": ["elemental Cu", "solid Y₂S₃ (structure by analogy)"], "adds_to_formation_energy_eV": 0.43}}, "structure": {"cell": {"a": 13.454, "b": 3.946, "c": 6.245}, "sites": [["Y", "4c", 0.1345, 0.25, 0.0023], ["Cu", "4c", 0.4565, 0.25, 0.1218], ["S", "4c", 0.2979, 0.25, 0.2562], ["S", "4c", 0.4612, 0.25, 0.7461]], "relaxed_in": "r²SCAN", "starting_structure": "a measured one from the Crystallography Open Database"}, "ground_state": {"method": "r²SCAN", "program": "our DFT code", "energy_above_hull_meV_per_atom": 0, "magnetic_order": "none"}, "notes_on_the_results": {"notes": ["Aligned by the mean electrostatic potential, HSE06's valence-band top lies 0.65 eV below r²SCAN's, and its conduction-band bottom 0.10 eV above r²SCAN's, whose gap is 1.92 eV with the supercell's settings. Unless it is said below, a deep level stays put while those edges move, so its depth changes by that edge's shift.", "The level (0/−2) is where those two charges cross, but the charge −1 may be stable between them, since the search for a trapped hole found only one that has at most a quarter of its orbital on any one atom, and whose depth this method can't give. Such a carrier can still be a small polaron that one atom shares with its neighbours. By r²SCAN or r²SCAN+rVV10, with the self-interaction taken out, most that we examined had over two thirds of their orbital on seven atoms. The charge of 0 may not be stable at all, since the state at a charge of −1 may lie lower.", "At a charge of −2, it has 4 Y at 2.71 to 2.79 Å, 3 S at 2.87 to 2.94 Å and 2 Cu at 3.09 Å, and one S atom has moved 0.9 Å away from it. At a charge of 0, it has 1 S at 2.09 Å, and one S atom has moved 0.9 Å away from it.", "From its element at 0 K, whatever else that would form, it costs 0.35 eV less.", "No run was made at a positive charge, since the search stops where PBEsol shows no level of the defect's own for more holes, so such a state isn't ruled out.", "These further numbers aren't settled. A state at a charge of −1 isn't counted, since a carrier might trap itself more deeply. If it is counted, then by r²SCAN's own states, at 0, −1 and −2, the metastable (−1/−2) lies 1.18 eV below the conduction-band bottom. At a charge of −1 the search for a trapped hole found one that is bound by 1.16 eV, but only 24% of it lies on its leading atom. The distortion that traps the hole costs 0.69 eV, so that its light would peak at 0.82 eV.", "With the Fermi level less than 0.25 eV below the conduction-band bottom its energy is below zero, so it would form until it had pushed the Fermi level back.", "Another form of this crystal is 1 meV per atom lower, so this one may be unstable to a distortion that this supercell can't hold."]}, "run_times": {"this_property": ["Our DFT code, r²SCAN single point (16 atoms, 30 k-points): 10 s on 4 vCPUs (AMD EPYC).", "Our DFT code, HSE06 single point with band energies (16 atoms, 30 k-points, bands at 4 k-points): 1.8 min on 16 vCPUs (AMD EPYC).", "Our DFT code, r²SCAN single point with band energies (16 atoms, 64 k-points, bands at 4 k-points): 16 s on 4 vCPUs (AMD EPYC).", "Our DFT code, r²SCAN DFPT Γ-point phonons, permittivity and Born charges with their ground state (16 atoms, 48 k-points, further k-points of its own for the field's response): 88 s on 16 vCPUs (AMD EPYC).", "pydefect, finite-size charge corrections, 13 runs: 2 to 6 s each on 4 vCPUs, summing to 40 s.", "Its runs, timed or not, include those on the perfect crystal, and any on an element, but not those behind its hull of competing phases."]}}